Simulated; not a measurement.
{"material": "amorphous Ti₀.₉Si₀.₁O₂ on monolayer WSe₂", "family": "amorphous insulators on monolayer channels", "design": {"channel": "WSe2", "host": "Ti", "guest": "Si", "share": 0.1, "nitrogen": 0}, "what": "one periodic stack of amorphous Ti₀.₉Si₀.₁O₂ and monolayer WSe₂, with two interfaces", "formula": "Ti37W12H8O86Se24Si4", "method": "A stack is periodic, with one perfect trigonal prismatic sheet of 12 formula units between the two faces of a film of the insulator. The film was melted and quenched alone by the learned potential PET-MAD, with every mass set to 25 u, and four hydrogens on each face, which extra anions balance (two H₂O in an oxide). Restraints kept it within 21 Å, the anions apart, and each hydrogen on an anion near its face. That potential, with D3's dispersion, laid the sheet on the film and set the stack's height. Then r²SCAN+rVV10 relaxed its atoms for up to about eight steps at Γ, and r²SCAN at one other k-point lined up the sheet and the film's middle by the potentials at their atoms. The insulator's edges are medians over 6 cells of the glass alone, which PET-MAD quenched and r²SCAN relaxed. They are from PBE0 with 1/ε∞ of exact exchange, in one snapshot of PET-MAD's zero-point and 300 K vibrations. The sheet is cut from the 2H crystal, as r²SCAN+rVV10 relaxes that. Its edges are the free sheet's in HSE06, each moved as spin–orbit coupling moves r²SCAN's. The code is our DFT code, but for the crystal, the spin–orbit shifts and the glass's ε∞, which are VASP's.", "check_against_measurements": {"summary": "This method failed its check, against 20 barriers for holes by photoemission on MoS₂ and WS₂ of one or more layers. A change of insulator was 1.31 eV off (root mean square), where 0.5 was allowed and predicting no change gives 1.28. The values were 1.0 eV off, and the worst, one each of TiO₂ and ZnO, 2.5 eV. Three changes of channel on silica were 0.95 eV off, against 0.57. Six conduction edges by internal photoemission were from 0.4 eV too low to 1.4 eV too high. These figures are from before hydrogen was tethered to the anions in the melt. The channel's gap, which the barrier for electrons subtracts, is unchecked, as are the density, the permittivity and the bonds.", "properties": {}}, "caveats": ["The barriers rest on the dipoles of the film's faces, which the potential and the assumed amount of hydrogen set, and the standard errors leave that out. The potential feels no long-range field, and nothing keeps a film unpolarised. So a stack's barriers are for the film's middle, between faces whose own can differ by 2 eV. An insulator that is grown on a sheet may meet it quite differently, and its screening of the sheet's gap isn't included.", "A stack has a gap if r²SCAN gives it over 0.3 eV at its one k-point. The others are averaged in, and the mean is unsound if they are the majority.", "By our own rule, a cell is partly crystallised if its cations' strongest Bragg peak is over half a perfect crystal's. Glassy ones have 0.15 to 0.4 of it, and some lie between.", "The hybrid's gaps of these glasses can miss those of real films by about 2 eV either way. Silica's is 9.9 eV against a measured 8.9 (Afanas'ev and Stesmans, 2000).", "The quick quench leaves defects in some films, such as molecules of water, or silicon with under four anions."], "this_stack": {"electron_barrier_ev": -0.295, "hole_barrier_ev": 3.533, "r2scan_gap_at_one_k_point_ev": 0.947}, "mean_of_all_stacks": {"electron_barrier_ev": -0.277, "hole_barrier_ev": 3.514, "percent_with_a_gap": 93.75}, "partly_crystallised": false, "strongest_bragg_peak_of_the_cations": 0.252, "closest_pair_across_without_hydrogen": {"atoms": "Se–O", "angstrom": 2.95}, "hydrogens_on_no_anion": 0, "oxygens_with_two_or_more_hydrogens": 1, "silicons_with_under_four_anions": 0, "quench_ps": 14.7, "structure_from_learned_potential": {"lattice_angstrom": [[11.424, 0.0, 0.0], [-5.712, 9.894, 0.0], [0.0, 0.0, 25.415]], "sites_fractional": [["W", 0.154, 0.6527, 0.0621], ["Se", 0.8192, 0.3191, 0.9969], ["Se", 0.8206, 0.3192, 0.1273], ["W", 0.3203, 0.9858, 0.0618], ["Se", 0.9871, 0.6526, 0.9968], ["Se", 0.9869, 0.6526, 0.1274], ["W", 0.1531, 0.1502, 0.0613], ["Se", 0.8207, 0.8196, 0.9963], ["Se", 0.8194, 0.8186, 0.1272], ["W", 0.3207, 0.4867, 0.0611], ["Se", 0.9865, 0.1505, 0.9969], ["Se", 0.9876, 0.1526, 0.1271], ["W", 0.4872, 0.8194, 0.0619], ["Se", 0.1538, 0.4865, 0.9966], ["Se", 0.1531, 0.4847, 0.1263], ["W", 0.4879, 0.3186, 0.0609], ["Se", 0.1538, 0.9845, 0.996], ["Se", 0.1536, 0.9856, 0.1274], ["W", 0.6535, 0.6525, 0.0614], ["Se", 0.32, 0.3187, 0.9958], ["Se", 0.3203, 0.3186, 0.125], ["W", 0.8197, 0.9852, 0.0621], ["Se", 0.4872, 0.6533, 0.996], ["Se", 0.4867, 0.6521, 0.1269], ["W", 0.6528, 0.1522, 0.0621], ["Se", 0.3203, 0.819, 0.9965], ["Se", 0.3205, 0.8192, 0.1274], ["W", 0.8194, 0.4859, 0.0621], ["Se", 0.4869, 0.1511, 0.9958], ["Se", 0.4863, 0.1526, 0.1273], ["W", 0.987, 0.8195, 0.062], ["Se", 0.6544, 0.4864, 0.9959], ["Se", 0.6523, 0.4857, 0.1271], ["W", 0.9865, 0.3184, 0.0615], ["Se", 0.6538, 0.9863, 0.9966], ["Se", 0.6532, 0.9857, 0.1278], ["Ti", 0.9314, 0.58, 0.5602], ["Ti", 0.4582, 0.7803, 0.5453], ["O", 0.0802, 0.6347, 0.7925], ["Ti", 0.7802, 0.2136, 0.7718], ["O", 0.1273, 0.6239, 0.5468], ["O", 0.0745, 0.8327, 0.333], ["Ti", 0.0524, 0.1509, 0.7563], ["Ti", 0.0003, 0.9008, 0.4765], ["O", 0.2243, 0.3499, 0.5581], ["O", 0.8108, 0.6813, 0.3303], ["Ti", 0.7197, 0.0488, 0.5983], ["O", 0.0155, 0.215, 0.6238], ["Ti", 0.0951, 0.9574, 0.581], ["O", 0.3135, 0.052, 0.383], ["O", 0.9122, 0.519, 0.4901], ["O", 0.7353, 0.7088, 0.6393], ["Ti", 0.6239, 0.5072, 0.5024], ["O", 0.6438, 0.3358, 0.5035], ["O", 0.1629, 0.2761, 0.7122], ["O", 0.1285, 0.5274, 0.449], ["O", 0.385, 0.7668, 0.6139], ["O", 0.7182, 0.9604, 0.3833], ["Ti", 0.3166, 0.6307, 0.667], ["O", 0.5642, 0.5578, 0.5742], ["O", 0.3232, 0.3655, 0.242], ["O", 0.8016, 0.848, 0.7361], ["O", 0.0104, 0.9037, 0.6583], ["O", 0.1881, 0.4921, 0.8415], ["Ti", 0.6606, 0.8213, 0.4448], ["O", 0.0339, 0.7517, 0.5894], ["O", 0.9613, 0.7469, 0.4464], ["O", 0.4636, 0.0743, 0.4745], ["O", 0.8368, 0.0922, 0.5446], ["O", 0.0802, 0.228, 0.8209], ["O", 0.282, 0.215, 0.4481], ["O", 0.9102, 0.6478, 0.7127], ["Ti", 0.3562, 0.3625, 0.313], ["O", 0.1044, 0.0296, 0.7541], ["O", 0.4533, 0.9332, 0.3827], ["O", 0.6447, 0.86, 0.8628], ["Ti", 0.2417, 0.858, 0.3472], ["O", 0.6183, 0.0963, 0.3094], ["O", 0.2119, 0.7914, 0.4258], ["O", 0.6078, 0.2588, 0.3867], ["O", 0.3938, 0.3502, 0.6413], ["Ti", 0.7092, 0.3444, 0.659], ["O", 0.9434, 0.8224, 0.2445], ["O", 0.2269, 0.2128, 0.3471], ["Ti", 0.9107, 0.0308, 0.3852], ["Si", 0.7395, 0.9434, 0.7207], ["O", 0.0687, 0.3044, 0.4798], ["O", 0.9091, 0.87, 0.5496], ["Ti", 0.9802, 0.339, 0.4249], ["O", 0.5208, 0.8463, 0.4706], ["O", 0.974, 0.21, 0.3799], ["O", 0.3614, 0.1183, 0.6989], ["O", 0.7042, 0.2697, 0.7253], ["O", 0.0105, 0.3815, 0.5616], ["Ti", 0.7318, 0.7454, 0.5653], ["Ti", 0.0151, 0.2094, 0.5458], ["O", 0.5644, 0.239, 0.6152], ["Ti", 0.2165, 0.7793, 0.5933], ["O", 0.3116, 0.4897, 0.3297], ["Ti", 0.0248, 0.6201, 0.4376], ["Ti", 0.3797, 0.1776, 0.6334], ["Ti", 0.5588, 0.9182, 0.8191], ["O", 0.6015, 0.6965, 0.3935], ["O", 0.5058, 0.7872, 0.2989], ["O", 0.449, 0.4186, 0.4951], ["Ti", 0.2037, 0.3021, 0.6404], ["O", 0.8534, 0.0982, 0.7451], ["O", 0.6649, 0.6972, 0.4921], ["Ti", 0.3322, 0.6413, 0.2977], ["O", 0.3395, 0.8453, 0.5279], ["O", 0.8497, 0.9339, 0.452], ["O", 0.2876, 0.5868, 0.2301], ["O", 0.9178, 0.9477, 0.3252], ["Ti", 0.1819, 0.9745, 0.6994], ["O", 0.6928, 0.5122, 0.4316], ["Ti", 0.2935, 0.2607, 0.5157], ["Ti", 0.1682, 0.4937, 0.5184], ["O", 0.7852, 0.6011, 0.5481], ["Si", 0.2263, 0.1241, 0.3965], ["Ti", 0.5523, 0.5301, 0.6434], ["O", 0.9278, 0.3369, 0.8067], ["O", 0.1897, 0.1277, 0.6254], ["O", 0.8645, 0.46, 0.6161], ["O", 0.6392, 0.8426, 0.5684], ["O", 0.2747, 0.0052, 0.86], ["O", 0.2535, 0.9551, 0.6177], ["O", 0.6494, 0.458, 0.6757], ["O", 0.9164, 0.4706, 0.3949], ["Ti", 0.4838, 0.1243, 0.3376], ["O", 0.2758, 0.6374, 0.7372], ["Ti", 0.9734, 0.3632, 0.6349], ["O", 0.653, 0.1051, 0.8191], ["Ti", 0.0591, 0.6305, 0.7189], ["O", 0.5996, 0.893, 0.7532], ["O", 0.3768, 0.1794, 0.5512], ["O", 0.4639, 0.6083, 0.6742], ["Ti", 0.5323, 0.1684, 0.5341], ["Si", 0.0522, 0.3467, 0.8422], ["O", 0.0961, 0.1048, 0.5306], ["O", 0.9865, 0.4453, 0.6993], ["O", 0.1453, 0.9249, 0.5157], ["O", 0.7189, 0.9589, 0.6602], ["Ti", 0.582, 0.9388, 0.3383], ["O", 0.2223, 0.6949, 0.3257], ["O", 0.5313, 0.4565, 0.3356], ["Ti", 0.6638, 0.5873, 0.3713], ["O", 0.3517, 0.6089, 0.5257], ["O", 0.0693, 0.0168, 0.4128], ["O", 0.7924, 0.2192, 0.6347], ["O", 0.352, 0.9676, 0.2972], ["O", 0.8115, 0.2541, 0.4499], ["Ti", 0.382, 0.8973, 0.4566], ["O", 0.177, 0.8357, 0.726], ["O", 0.3777, 0.8146, 0.8312], ["O", 0.5786, 0.0475, 0.5661], ["O", 0.164, 0.6755, 0.6542], ["Ti", 0.7348, 0.3589, 0.4333], ["Ti", 0.2384, 0.6498, 0.805], ["O", 0.4393, 0.2262, 0.2903], ["Si", 0.9386, 0.8212, 0.3087], ["Ti", 0.8651, 0.7687, 0.6893], ["O", 0.9973, 0.3142, 0.9026], ["O", 0.1941, 0.4646, 0.6415], ["H", 0.9602, 0.7561, 0.2285], ["H", 0.3747, 0.1528, 0.2684], ["H", 0.2949, 0.5063, 0.2238], ["H", 0.3588, 0.3286, 0.2167], ["H", 0.7087, 0.8338, 0.8516], ["H", 0.2961, 0.9394, 0.8462], ["H", 0.9074, 0.2388, 0.9063], ["H", 0.2344, 0.0256, 0.8307]]}, "structure_after_r2scan": {"lattice_angstrom": [[11.424, 0.0, 0.0], [-5.712, 9.894, 0.0], [0.0, 0.0, 25.415]], "sites_fractional": [["W", 0.1339, 0.6198, 0.063], ["Se", 0.7991, 0.2858, 0.9973], ["Se", 0.8004, 0.2861, 0.1279], ["W", 0.3, 0.953, 0.062], ["Se", 0.9676, 0.6194, 0.9968], ["Se", 0.9665, 0.6199, 0.1284], ["W", 0.1316, 0.117, 0.0615], ["Se", 0.8001, 0.7865, 0.9963], ["Se", 0.7991, 0.7856, 0.1276], ["W", 0.3008, 0.4542, 0.0622], ["Se", 0.9658, 0.1186, 0.9963], ["Se", 0.9669, 0.119, 0.1279], ["W", 0.4668, 0.7861, 0.0626], ["Se", 0.1351, 0.4548, 0.9973], ["Se", 0.1328, 0.4515, 0.128], ["W", 0.4685, 0.2857, 0.0613], ["Se", 0.1331, 0.9517, 0.9959], ["Se", 0.1335, 0.9527, 0.1278], ["W", 0.6329, 0.619, 0.0617], ["Se", 0.2998, 0.2861, 0.9963], ["Se", 0.3002, 0.2839, 0.1255], ["W", 0.7998, 0.9529, 0.0623], ["Se", 0.4665, 0.6201, 0.9962], ["Se", 0.4679, 0.6197, 0.128], ["W", 0.6324, 0.1188, 0.0626], ["Se", 0.2999, 0.7856, 0.9967], ["Se", 0.3006, 0.7873, 0.1283], ["W", 0.8, 0.4534, 0.0625], ["Se", 0.4669, 0.1184, 0.9959], ["Se", 0.4662, 0.1195, 0.1281], ["W", 0.9669, 0.7863, 0.0622], ["Se", 0.6344, 0.4532, 0.996], ["Se", 0.6328, 0.4526, 0.1278], ["W", 0.9674, 0.2859, 0.0621], ["Se", 0.6329, 0.953, 0.9969], ["Se", 0.6334, 0.9527, 0.1284], ["Ti", 0.9401, 0.5902, 0.5602], ["Ti", 0.4655, 0.7884, 0.545], ["O", 0.0864, 0.6441, 0.7922], ["Ti", 0.7827, 0.2177, 0.772], ["O", 0.135, 0.6313, 0.5481], ["O", 0.0819, 0.8427, 0.3335], ["Ti", 0.0571, 0.162, 0.7567], ["Ti", 0.0072, 0.9082, 0.4753], ["O", 0.2299, 0.3607, 0.5571], ["O", 0.8191, 0.6913, 0.3315], ["Ti", 0.7252, 0.0569, 0.5991], ["O", 0.0253, 0.2253, 0.624], ["Ti", 0.1029, 0.9696, 0.5804], ["O", 0.321, 0.0619, 0.3824], ["O", 0.9215, 0.5314, 0.49], ["O", 0.7431, 0.7187, 0.6389], ["Ti", 0.6337, 0.5178, 0.5016], ["O", 0.6518, 0.3461, 0.5031], ["O", 0.1708, 0.2899, 0.713], ["O", 0.1331, 0.5336, 0.4498], ["O", 0.3927, 0.7777, 0.6137], ["O", 0.7228, 0.9683, 0.3832], ["Ti", 0.3227, 0.6413, 0.6672], ["O", 0.5718, 0.5668, 0.5741], ["O", 0.3209, 0.3766, 0.2417], ["O", 0.8106, 0.8558, 0.7351], ["O", 0.0172, 0.914, 0.6565], ["O", 0.1891, 0.4959, 0.8419], ["Ti", 0.6666, 0.8297, 0.4434], ["O", 0.0421, 0.761, 0.5891], ["O", 0.967, 0.7546, 0.4449], ["O", 0.4709, 0.0845, 0.4748], ["O", 0.8439, 0.0986, 0.5459], ["O", 0.0863, 0.2352, 0.8212], ["O", 0.2903, 0.2203, 0.4496], ["O", 0.9152, 0.6528, 0.7113], ["Ti", 0.3635, 0.3745, 0.3109], ["O", 0.1069, 0.039, 0.7532], ["O", 0.4579, 0.9381, 0.3836], ["O", 0.6437, 0.8673, 0.8669], ["Ti", 0.2478, 0.865, 0.3481], ["O", 0.6237, 0.106, 0.3092], ["O", 0.218, 0.801, 0.4266], ["O", 0.6122, 0.2659, 0.3863], ["O", 0.401, 0.3598, 0.6412], ["Ti", 0.7178, 0.3544, 0.6595], ["O", 0.9493, 0.8304, 0.2447], ["O", 0.2388, 0.2283, 0.3485], ["Ti", 0.9164, 0.0388, 0.3845], ["Si", 0.7452, 0.9494, 0.7217], ["O", 0.0756, 0.3096, 0.4792], ["O", 0.9167, 0.8785, 0.5487], ["Ti", 0.9854, 0.3462, 0.4249], ["O", 0.528, 0.8555, 0.4709], ["O", 0.9789, 0.2186, 0.3794], ["O", 0.3683, 0.1257, 0.6985], ["O", 0.7088, 0.2764, 0.7251], ["O", 0.0154, 0.3878, 0.5607], ["Ti", 0.7392, 0.7547, 0.5648], ["Ti", 0.0214, 0.2173, 0.5453], ["O", 0.5726, 0.2478, 0.6156], ["Ti", 0.2252, 0.7896, 0.5927], ["O", 0.3256, 0.5053, 0.3302], ["Ti", 0.0317, 0.6283, 0.4367], ["Ti", 0.3888, 0.188, 0.6334], ["Ti", 0.5645, 0.9243, 0.8215], ["O", 0.6054, 0.7026, 0.3932], ["O", 0.5109, 0.7976, 0.2982], ["O", 0.4574, 0.4306, 0.4947], ["Ti", 0.2113, 0.3132, 0.6421], ["O", 0.8594, 0.1053, 0.745], ["O", 0.6725, 0.7062, 0.4918], ["Ti", 0.3367, 0.6515, 0.2978], ["O", 0.3465, 0.8542, 0.528], ["O", 0.8558, 0.9404, 0.4507], ["O", 0.2844, 0.5943, 0.2318], ["O", 0.9254, 0.9569, 0.325], ["Ti", 0.1874, 0.9883, 0.699], ["O", 0.6998, 0.5208, 0.4309], ["Ti", 0.3044, 0.2744, 0.5159], ["Ti", 0.1746, 0.4996, 0.5188], ["O", 0.7925, 0.6108, 0.5478], ["Si", 0.2349, 0.1349, 0.3965], ["Ti", 0.56, 0.5407, 0.6434], ["O", 0.933, 0.3428, 0.8046], ["O", 0.1979, 0.1376, 0.6275], ["O", 0.8715, 0.4685, 0.6154], ["O", 0.6457, 0.8507, 0.5683], ["O", 0.2519, 0.995, 0.8538], ["O", 0.2606, 0.9658, 0.616], ["O", 0.6567, 0.4674, 0.6752], ["O", 0.9204, 0.4771, 0.3947], ["Ti", 0.4867, 0.1341, 0.3338], ["O", 0.2794, 0.6426, 0.7375], ["Ti", 0.9807, 0.3721, 0.6347], ["O", 0.6595, 0.1115, 0.82], ["Ti", 0.0676, 0.6419, 0.7192], ["O", 0.6073, 0.8993, 0.7551], ["O", 0.3851, 0.1904, 0.5516], ["O", 0.4708, 0.6188, 0.6734], ["Ti", 0.5405, 0.1791, 0.534], ["Si", 0.0526, 0.35, 0.843], ["O", 0.1055, 0.1145, 0.5334], ["O", 0.9936, 0.4548, 0.6981], ["O", 0.1517, 0.9336, 0.5147], ["O", 0.7232, 0.9657, 0.661], ["Ti", 0.5861, 0.9478, 0.3378], ["O", 0.2253, 0.7011, 0.3291], ["O", 0.5406, 0.4651, 0.3331], ["Ti", 0.6693, 0.5948, 0.3703], ["O", 0.359, 0.6174, 0.5258], ["O", 0.0773, 0.0278, 0.4126], ["O", 0.8003, 0.2273, 0.6345], ["O", 0.3611, 0.9751, 0.2978], ["O", 0.818, 0.2627, 0.4505], ["Ti", 0.3898, 0.9076, 0.4564], ["O", 0.1782, 0.846, 0.7246], ["O", 0.3824, 0.8198, 0.8296], ["O", 0.5863, 0.0577, 0.5657], ["O", 0.1733, 0.6864, 0.6545], ["Ti", 0.7389, 0.3656, 0.4317], ["Ti", 0.2429, 0.6543, 0.8059], ["O", 0.4452, 0.2372, 0.2869], ["Si", 0.9459, 0.8298, 0.3084], ["Ti", 0.8739, 0.7773, 0.6885], ["O", 0.9894, 0.3088, 0.9014], ["O", 0.2019, 0.4755, 0.6405], ["H", 0.9677, 0.7665, 0.2272], ["H", 0.3905, 0.1747, 0.2595], ["H", 0.2851, 0.5098, 0.2252], ["H", 0.3332, 0.3317, 0.2116], ["H", 0.7276, 0.8796, 0.8805], ["H", 0.282, 0.9351, 0.8408], ["H", 0.8952, 0.2814, 0.9053], ["H", 0.1998, 0.001, 0.8252]]}, "definitions": "The barrier for holes is the channel's valence edge less the insulator's, and that for electrons is the insulator's conduction edge less the channel's. By our own rule, the glass's valence edge passes over one filled level for every 20 anions, which in oxides usually puts it 0.2 to 0.7 eV under the highest, and with nitrogen can put it further. Its conduction edge passes over up to as many empty levels that are spread over fewer than ten atoms.", "run_times": ["r²SCAN and HSE06 on the channel in our DFT code, 2 runs (3 to 12 atoms): 24 to 45 s each on 16 vCPUs (AMD EPYC, Intel Xeon).", "melt, quench and vibrations of the glass with PET-MAD, 6 runs (108 atoms): 3,238 to 3,544 s each on 4 vCPUs (AMD EPYC).", "r²SCAN relaxation of the glass in our DFT code, 6 runs (108 atoms): 211 to 749 s each on 16 vCPUs (AMD EPYC, Intel Xeon).", "levels of the glass in our DFT code, once with HSE06 and twice with dielectric-dependent PBE0, 6 runs (108 atoms): 334 to 877 s each on 16 vCPUs (AMD EPYC, Intel Xeon).", "melt and quench of the film with PET-MAD, 16 runs (135 atoms): 866 to 2,298 s each on 4 vCPUs (AMD EPYC, Intel Xeon).", "relaxation of the sheet on the film with PET-MAD and D3, 16 runs (171 atoms): 312 to 675 s each on 4 vCPUs (AMD EPYC, Intel Xeon).", "r²SCAN+rVV10 relaxation of the stack in our DFT code, 16 runs (171 atoms): 94 to 310 s each on 16 vCPUs (AMD EPYC, Intel Xeon)."]}